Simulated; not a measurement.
{"formula": "SrAlF6", "space_group": "R-3m", "property": "optical response and colour of a metal", "method": {"name": "r²SCAN", "program": "dft", "known_error": "In our tests on 21 metals, its reflectance near 633 nm missed the measured one by 4 percentage points in the median, but by 19 to 28 in copper, TiN and AuAl₂, and in an earlier test by 38 in VN."}, "notes": ["The spectrum is that of independent particles, without local fields or spin–orbit coupling. The free electrons' damping isn't calculated, but taken as 0.1 eV. The transitions between bands are smeared by 0.1 eV, and their lifetimes, which would smooth peaks and dips, are left out.", "A reflectance is a flat surface's at normal incidence, and the colour is that of its mirror reflection in daylight. They and ε are means over polarisations. The film is free-standing and has that mean ε, and the sunlight is AM1.5G. The sphere is far smaller than the wavelength, and a value for a range is a mean over photon energy.", "These are the figures of the magnetic order that is given, and can change much with that order. The plasma energy and colour can be far off if the moments are false.", "The lowest plasmon is taken as the first energy at which ε₁ rises through zero with an ε₂ under 2, or under 5 if that zero is sharp. The strongest peak of energy loss can lie far higher.", "The remaining notes are on the crystal's structure and ground state.", "r²SCAN can give a metal moments that are too large, or that the real one lacks, and can choose the wrong order."], "caution": "The crystal's structure or ground state is in some doubt; see the notes after the results.", "values": {"unscreened_plasma_energy_of_free_electrons_eV": 1.12, "least_unscreened_plasma_energy_over_polarisations_eV": 0.5, "polarisation_of_plasmon_and_onset": "across c", "lowest_plasmon_eV": 1.83, "interband_onset_eV": null, "width_of_clear_window_above_plasmon_eV": 9.41, "reflectance_percent": {"450 nm": 1, "550 nm": 4, "633 nm": 13, "650 nm": 12}, "permittivity_at_633_nm": {"ε1": 0.57, "ε2": 0.58}, "interband_ε2": {"0.5 eV": 8.4, "0.75 eV": 4.2, "1 eV": 2.1, "1.25 eV": 1.6, "1.5 eV": 0.8, "2 eV": 0.49, "3 eV": 0.11, "5 eV": 0.0}, "colour_CIELAB": {"L*": 31, "a*": 23, "b*": 35, "C*": 42}, "sunlight_absorbed_by_an_opaque_piece_percent": 80, "daylight_through_a_10_nm_film_percent": 98, "width_of_hyperbolic_range_eV": 0.16, "absorption_of_a_small_sphere_in_water_um2_per_um3": {"400 to 700 nm": 3.3, "700 to 1350 nm": 20}, "mean_interband_ε2_from_800_to_2500_nm": 2.9}, "structure": {"cell": {"a": 6.955, "c": 6.902}, "sites": [["Sr", "3a", 0, 0, 0], ["Al", "3b", 0, 0, 0.5], ["F", "18h", 0.1184, 0.8816, 0.6577]], "relaxed_in": "r²SCAN", "starting_structure": "a calculated one from the Alexandria database"}, "ground_state": {"method": "r²SCAN", "program": "dft", "energy_above_hull_meV_per_atom": 94, "magnetic_order": "ferromagnetic", "kind_of_order_is_decided_in_this_method": false}, "notes_on_the_results": {"notes": ["The free electrons' plasma energy is 1.12 eV (1.3 across c and 0.5 along c). The plasmon is given for light polarised across c, where the crystal conducts best. With the transitions between bands, the lowest plasmon lies at 1.83 eV, where that polarisation's ε₁ rises through zero and ε₂, with the free electrons' part, is 0.93. By axis, the lowest plasmons are: 1.83 eV across c and none under 8 eV (a zero at 0.27 eV is too damped) along c.", "For light polarised across c, the ε₂ of the transitions between bands is already over 1 at 0.3 eV, the lowest energy that is looked at, so no onset is given. But it falls under 1 higher up. Counting only energies below 5 eV, it stays there longest from 1.55 eV, and that stretch ends at 11.24 eV. It stays under 1 from the plasmon up to 11.24 eV, which is a clear window of 9.41 eV.", "At 633 nm, by axis, ε is −0.06 + 0.85i across c and 1.8 + 0.04i along c. Depending on the polarisation, it reflects 19% across c and 2% along c, a contrast of 17 points.", "Between 0.5 and 5 eV, a small sphere of it in water absorbs with its most prominent peak at 1.05 eV, where its cross-section for each volume is 26 μm² per μm³ and ε is −2.7 + 2.8i for the polarisation that absorbs most. The sphere's plasmon needs ε₁ near −3.5 and a small ε₂.", "From 0.87 eV to 1.03 eV the crystal is hyperbolic: ε₁ is negative for one polarisation and positive for another, and in both larger in size than ε₂. The loss matters least at 0.96 eV, where ε is −3.7 + 3.3i across c and 1.1 + 0.72i along c. Its lower end is set by the positive ε₁, and just beyond it ε is 1.1 + 1.1i along c. Its upper end is set by the negative ε₁, and just beyond it ε is −2.8 + 2.8i across c.", "The remaining notes are on the crystal's structure and ground state.", "The magnetic order is undecided, since the lowest states are too close to rank with confidence.", "The crystal's carriers and moments are those of holes in its anions' p bands. A functional without exact exchange spreads such holes too far, and so can a hybrid on the same symmetric structure. A real crystal would probably trap them, on single anions or in bonds between two, and not be a magnetic metal."]}, "run_times": {"this_property": ["r²SCAN single point with independent-particle optics (8 atoms, 1,024 k-points, 65 bands, k·p interpolation between the k-points, spin-polarised): 24 s on 16 vCPUs (AMD EPYC)."]}}